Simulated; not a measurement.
{"formula": "Sc3Pt4In", "space_group": "R-3m", "property": "optical response and colour of a metal", "method": {"name": "r²SCAN", "program": "dft", "known_error": "In our tests on 21 metals, its reflectance near 633 nm missed the measured one by 4 percentage points in the median, but by 19 to 28 in copper, TiN and AuAl₂, and in an earlier test by 38 in VN."}, "notes": ["The spectrum is that of independent particles, without local fields or spin–orbit coupling. The free electrons' damping isn't calculated, but taken as 0.1 eV. The transitions between bands are smeared by 0.1 eV, and their lifetimes, which would smooth peaks and dips, are left out.", "A reflectance is a flat surface's at normal incidence, and the colour is that of its mirror reflection in daylight. They and ε are means over polarisations. The film is free-standing and has that mean ε, and the sunlight is AM1.5G. The sphere is far smaller than the wavelength, and a value for a range is a mean over photon energy. The dip is the lowest clear local minimum from 390 to 750 nm, and its place is only rough.", "The lowest plasmon is taken as the first energy at which ε₁ rises through zero with an ε₂ under 2, or under 5 if that zero is sharp. The strongest peak of energy loss can lie far higher. Over 8 eV ε₁ often grazes zero, so the plasmon can be many eV wide, and another zero could have counted. Its energy hasn't been tested against measurement."], "caution": "The crystal's structure or ground state is in some doubt; see the notes after the results.", "values": {"unscreened_plasma_energy_of_free_electrons_eV": 5.27, "least_unscreened_plasma_energy_over_polarisations_eV": 5.1, "polarisation_of_plasmon_and_onset": "none, as they are those of the mean ε", "lowest_plasmon_eV": 12.26, "interband_onset_eV": null, "reflectance_percent": {"450 nm": 30, "550 nm": 46, "633 nm": 63, "650 nm": 64}, "permittivity_at_633_nm": {"ε1": -6.8, "ε2": 8.1}, "dip_in_reflectance": {"wavelength_nm": 420, "reflectance_percent": 28}, "interband_ε2": {"0.5 eV": 124, "0.75 eV": 56, "1 eV": 28, "1.25 eV": 14, "1.5 eV": 9.0, "2 eV": 7.4, "3 eV": 6.1, "5 eV": 14}, "plasmonic_quality_−ε1/ε2_at_633_nm": 0.84, "colour_CIELAB": {"L*": 74, "a*": 8, "b*": 22, "C*": 23}, "sunlight_absorbed_by_an_opaque_piece_percent": 35, "daylight_through_a_10_nm_film_percent": 51, "width_of_hyperbolic_range_eV": 0.0, "absorption_of_a_small_sphere_in_water_um2_per_um3": {"400 to 700 nm": 27, "700 to 1350 nm": 4.7}, "mean_interband_ε2_from_800_to_2500_nm": 38}, "structure": {"cell": {"a": 4.626, "c": 22.899}, "sites": [["Sc", "3a", 0, 0, 0], ["Sc", "6c", 0, 0, 0.2468], ["Pt", "6c", 0, 0, 0.1183], ["Pt", "6c", 0, 0, 0.37], ["In", "3b", 0, 0, 0.5]], "relaxed_in": "r²SCAN", "starting_structure": "a guess, made by putting other elements into another crystal's structure, and relaxing or resizing it with learned potentials"}, "ground_state": {"method": "r²SCAN", "program": "dft", "energy_above_hull_meV_per_atom": 0, "magnetic_order": "none"}, "notes_on_the_results": {"notes": ["The free electrons' plasma energy is 5.27 eV (5.4 across c and 5.1 along c). The mean ε₁ first rises through zero at 2.48 eV, but with an ε₂ of 6.4 that is too damped to count as a plasmon. The lowest zero that is sharp, or has little loss, is the plasmon at 12.26 eV.", "Up to 8 eV, the mean ε₂ of the transitions between bands has a local peak of 14 at 4.8 eV. It is already over 1 at 0.3 eV, the lowest energy that is looked at, so no onset is given. A clear window, in which it stays under 1 just above the plasmon, is looked for only where the plasmon lies under 5 eV.", "At 633 nm, depending on the polarisation, it reflects 65% across c and 58% along c, a contrast of 6 points by the unrounded values.", "Between 0.5 and 5 eV, a small sphere of it in water absorbs with its most prominent peak at 2.26 eV, where its cross-section for each volume is 38 μm² per μm³ and ε is −2.5 + 5.6i. The sphere's plasmon needs ε₁ near −3.5 and a small ε₂.", "From 4.93 eV to 5.16 eV, ε₁ is negative for one polarisation and positive for another. But to count as hyperbolic it has to be larger in size than ε₂ in both, and no such range is 0.05 eV wide. Within that stretch it comes nearest at 5.08 eV, where ε is −1.1 + 14i across c and 1.3 + 14i along c.", "The remaining notes are on the crystal's structure and ground state.", "Learned potentials relaxed some other structures of this formula and put them higher, and DFT didn't calculate them, so one may still be lower."]}, "run_times": {"this_property": ["r²SCAN single point with independent-particle optics (8 atoms, 500 k-points, 137 bands, k·p interpolation between the k-points): 94 s on 4 vCPUs (AMD EPYC)."]}}